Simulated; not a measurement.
{"formula": "Ba2AgGe", "space_group": "P2_1/m", "property": "optical response and colour of a metal", "method": {"name": "r²SCAN", "program": "dft", "known_error": "In our tests on 21 metals, its reflectance near 633 nm missed the measured one by 4 percentage points in the median, but by 19 to 28 in copper, TiN and AuAl₂, and in an earlier test by 38 in VN."}, "notes": ["The spectrum is that of independent particles, without local fields or spin–orbit coupling. The free electrons' damping isn't calculated, but taken as 0.1 eV. The transitions between bands are smeared by 0.1 eV, and their lifetimes, which would smooth peaks and dips, are left out.", "A reflectance is a flat surface's at normal incidence, and the colour is that of its mirror reflection in daylight. They and ε are means over polarisations. The film is free-standing and has that mean ε, and the sunlight is AM1.5G. The sphere is far smaller than the wavelength, and a value for a range is a mean over photon energy.", "r²SCAN puts the filled d bands of Ag too high, so any transitions from them begin too low, in a true metal by some tenths of an eV.", "The lowest plasmon is taken as the first energy at which ε₁ rises through zero with an ε₂ under 2, or under 5 if that zero is sharp. The strongest peak of energy loss can lie far higher. Over 8 eV ε₁ often grazes zero, so the plasmon can be many eV wide, and another zero could have counted. Its energy hasn't been tested against measurement."], "structure": {"cell": {"a": 6.617, "b": 4.827, "c": 9.357, "beta": 110.03}, "sites": [["Ba", "2e", 0.2036, 0.25, 0.4314], ["Ba", "2e", 0.7114, 0.25, 0.9271], ["Ag", "2e", 0.6762, 0.25, 0.2733], ["Ge", "2e", 0.15, 0.25, 0.7836]], "relaxed_in": "r²SCAN", "starting_structure": "a calculated one from the Alexandria database"}, "values": {"unscreened_plasma_energy_of_free_electrons_eV": 2.1, "least_unscreened_plasma_energy_over_polarisations_eV": 1.56, "polarisation_of_plasmon_and_onset": "in the direction in which the crystal conducts best", "lowest_plasmon_eV": 8.45, "interband_onset_eV": null, "reflectance_percent": {"450 nm": 42, "550 nm": 42, "633 nm": 39, "650 nm": 40}, "permittivity_at_633_nm": {"ε1": 2.7, "ε2": 11}, "interband_ε2": {"0.5 eV": 6.3, "0.75 eV": 13, "1 eV": 20, "1.25 eV": 18, "1.5 eV": 16, "2 eV": 11, "3 eV": 7.8, "5 eV": 4.7}, "colour_CIELAB": {"L*": 70, "a*": -2, "b*": 0, "C*": 2}, "sunlight_absorbed_by_an_opaque_piece_percent": 56, "daylight_through_a_10_nm_film_percent": 38, "width_of_hyperbolic_range_eV": 0.0, "absorption_of_a_small_sphere_in_water_um2_per_um3": {"400 to 700 nm": 22, "700 to 1350 nm": 7.1}, "mean_interband_ε2_from_800_to_2500_nm": 16}, "ground_state": {"method": "r²SCAN", "program": "dft", "energy_above_hull_meV_per_atom": 78, "magnetic_order": "none"}, "notes_on_the_results": {"notes": ["The free electrons' plasma energy is 2.10 eV (2.8 along b, 1.7 at 39° from c and 1.6 at 19° from a). The plasmon is given for light polarised in the direction in which the crystal conducts best. That polarisation's ε₁ first rises through zero at 0.56 eV, but with an ε₂ of 16 that is too damped to count as a plasmon. The lowest zero that is sharp, or has little loss, is the plasmon at 8.45 eV.", "Up to 8 eV, the mean ε₂ of the transitions between bands has local peaks of 20 at 1.1 eV and 7.4 at 4.0 eV. For light polarised in the direction in which the crystal conducts best, the ε₂ of the transitions between bands is already over 1 at 0.3 eV, the lowest energy that is looked at, so no onset is given. A clear window, in which it stays under 1 just above the plasmon, is looked for only where the plasmon lies under 5 eV.", "The absorption of a small sphere of it in water has no strong, clear peak between 0.5 and 5 eV, but rises to 89 μm² per μm³ by 5 eV. The sphere's plasmon needs ε₁ near −3.5 and a small ε₂.", "From 2.21 eV to 4.51 eV, ε₁ is negative for one polarisation and positive for another, and that is the widest of several such stretches. But to count as hyperbolic it has to be larger in size than ε₂ in both, and no such range is 0.05 eV wide. Within that stretch it comes nearest at 3.23 eV, where ε is −3.9 + 6.8i at 23° from a and 2.7 + 4.7i at 43° from c."]}, "run_times": {"this_property": ["r²SCAN single point with independent-particle optics (8 atoms, 240 k-points, 120-point k-mesh for the optics, 149 bands, k·p interpolation between the k-points): 2.0 min on 4 vCPUs (AMD EPYC)."]}}